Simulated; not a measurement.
{"formula": "Cs2RbGe2Br7", "space_group": "C2/m", "property": "point defect", "of": {"defect": "interstitial Br"}, "method": {"name": "r²SCAN+rVV10 supercell at one k-point, searched from several starting structures in PBEsol, corrected for its size, and set against HSE06's band edges", "program": "VASP 6.6.1, with our DFT code for the band edges and the permittivity, and pydefect 0.10.1 for the correction", "known_error": "This sort of defect wasn't checked systematically, but donors' levels deeper than 0.1 eV were 0.4 eV from measured ones on average, and anion vacancies' 0.6 eV, and localised holes were up to 0.8 eV too deep; formation energies were 0.5 eV off for Schottky and Frenkel pairs, nearly all in halides, and a like calculation of neutral oxygen vacancies was 0.8 eV off."}, "notes": ["Charges from +1 to −1 were calculated, in a supercell of 48 atoms whose images lie 11.0 Å apart. There, at one mean-value k-point, away from Γ, VASP relaxed nine defect structures with PBEsol, and then, with r²SCAN+rVV10, the best at each charge that the defect held. A relaxation stops, often at its first step in the second functional, once it is predicted to gain under 4 meV more in the first or 8 meV in the second, and that gain is counted. One that runs out of steps may have up to 50 meV left. The size correction (after Kumagai and Oba) uses a static permittivity of 19 to 29 by axis.", "By these energies the crystal can't form from Br₂ at 1000 K and 1 bar (−1.08 eV for Br), so, of the growths that its competing phases allow, the one that needs the least of that gas is taken, whether or not it is the best. These energies put the crystal 23 meV per atom above its competing phases of other formulas, which is within the functional's error, so it is taken as level with them, which narrows the chemical potentials' range or fixes them. From its element at 0 K, whatever else that would form, it costs 1.04 eV less.", "Only its likeliest places were calculated, so a lower one may have been missed. Only the nearest neighbours are listed, so longer bonds may be left out.", "The remaining notes are on the crystal's structure and ground state.", "The gap of a halide in r²SCAN+rVV10 is typically 25 to 35% too narrow, by our tests."], "caution": "Some of these results are doubtful; see the notes after them.", "structure": {"cell": {"a": 7.816, "b": 7.761, "c": 14.751, "beta": 104.49}, "sites": [["Cs", "4i", 0.179, 0, 0.3608], ["Rb", "2a", 0, 0, 0], ["Ge", "4i", 0.388, 0, 0.8049], ["Br", "2b", 0, 0.5, 0], ["Br", "4i", 0.3012, 0, 0.611], ["Br", "8j", 0.1673, 0.2425, 0.8144]], "relaxed_in": "r²SCAN+rVV10", "starting_structure": "a calculated one from the Alexandria database"}, "values": {"host_band_gap_eV": 1.77, "stable_charges": [0, -1], "further_charges_may_be_stable": true, "transition_levels": [{"charges": "0/-1", "above_valence_band_eV": 0.21, "below_conduction_band_eV": 1.56, "kind": "hole localised at the defect"}], "formation_energy_with_fermi_level_at_valence_band_top_eV": {"0": 0.69, "-1": 0.9}, "formation_energy_with_fermi_level_in_mid_gap_eV": 0.02, "growth_for_these_energies": {"chemical_potentials_from_elements_at_0_K_eV": {"Br": -1.04}, "in_equilibrium_with": ["the phases into which the crystal would decompose, in its place", "elemental Ge", "solid CsGeBr₃ from the Materials Project", "solid CsBr from the Materials Project"]}, "unpaired_electrons": {"0": 1, "-1": 0}, "capture_of_a_carrier": {"charge_before": 0, "captures": "electron", "zero_phonon_line_eV": 1.56, "relaxation_energy_eV": 1.39, "mean_phonon_energy_meV": 17, "huang_rhys_factor": 82.0, "classical_barrier_to_nonradiative_capture_eV": 0.01, "emission_peak_if_radiative_eV": null, "emission_width_at_300_K_eV": null}}, "ground_state": {"method": "r²SCAN+rVV10", "program": "our DFT code", "energy_above_hull_meV_per_atom": 22, "magnetic_order": "none"}, "notes_on_the_results": {"notes": ["Aligned by the mean electrostatic potential, HSE06's valence-band top lies 0.18 eV below r²SCAN+rVV10's, and its conduction-band bottom 0.19 eV above r²SCAN+rVV10's, whose gap is 1.40 eV with the supercell's settings. Unless it is said below, a deep level stays put while those edges move, so its depth changes by that edge's shift.", "At the level (0/−1) the hole is localised on a pair of Br that were 3.74 Å apart. Its energy is taken from the orbital that it empties, in the distorted cell with that orbital filled, since r²SCAN would spread it out, and moves with the valence-band top from r²SCAN to HSE06. It isn't known whether the defect can turn positive, since no starting structure put a second hole into the first one's distortion.", "At a charge of −1, it has 4 Cs at 3.42 Å and 4 Br at 3.74 Å. At a charge of 0 the defect has the localised hole. It is shared by two Br, which close from 3.74 to 2.90 Å and hold 54% and 42% of its orbital. A bond breaks between one Br and one Ge, which part from 2.68 to 3.17 Å.", "At a charge of 0 the defect can capture an electron from the conduction-band bottom, which frees 1.56 eV. The atoms then move, by 10.9 amu^½ Å in mass-weighted distance, and give 1.39 eV to phonons, so the emission peaks at 0.17 eV. Of that relaxation, 0.26 eV is the correction for the cell's size, mostly for the ions' polarisation beyond it. The motion and its forces are only those within the cell. By the forces that set off that motion, the phonons' mean energy is 17 meV, and so the Huang–Rhys factor is 82. That makes the band 0.36 eV wide at half its height in the cold, and 0.64 eV at 300 K. The two states' parabolas cross 0.01 eV up, which is the classical barrier to capture without light. Any error in HSE06's gap passes into these energies. Stiff modes rule the phonons' mean energy, so the Huang–Rhys factor is a lower bound. By these energies so much of what the capture frees goes to phonons that it would hardly give light, so its peak and width are only for information. In our tests in GaN, this method's emission peaks were 0.15 to 0.9 eV too low.", "With the Fermi level at the valence-band top, the formation energy is 2.29 eV at a charge of +1. By these runs that charge is never stable, and in a larger cell the defect may not keep it.", "With the Fermi level less than 0.87 eV below the conduction-band bottom its energy is below zero, so it would form until it had pushed the Fermi level back."]}, "run_times": {"this_property": ["Our DFT code, r²SCAN single point, 2 runs (12 atoms): 13 s (24 k-points) and 27 s (96 k-points) on 4 vCPUs (Intel Xeon).", "Our DFT code, r²SCAN single point with band energies (12 atoms, 24 k-points, bands at 78 k-points): 15 s on 16 vCPUs (Intel Xeon).", "Our DFT code, r²SCAN single point with band energies, 3 runs (12 atoms): from 19 s (48 k-points, bands at 4 k-points) to 24 s (24 k-points, bands at 30 k-points) on 4 vCPUs (Intel Xeon), summing to 66 s.", "Our DFT code, HSE06 single point (12 atoms, 48 k-points): 2.2 min on 32 vCPUs (Intel Xeon).", "Our DFT code, r²SCAN DFPT Γ-point phonons, permittivity and Born charges with their ground state (12 atoms, 72 k-points, 432-point k-mesh for the density and further k-points of its own for the field's response): 6.2 min on 16 vCPUs (Intel Xeon).", "Our DFT code, r²SCAN DFPT Γ-point phonons with their ground state (12 atoms, 243 k-points): 2.9 min on 16 vCPUs (Intel Xeon).", "pydefect, finite-size charge corrections, 15 runs: 2 to 4 s each on 4 vCPUs (AMD EPYC), summing to 34 s.", "Its runs, timed or not, include those on the perfect crystal, and any on an element, but not those behind its hull of competing phases."]}}